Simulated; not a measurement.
{"formula": "ScPSe2S2", "space_group": "P-1", "property": "infrared spectrum", "method": {"name": "r²SCAN+rVV10, from the harmonic vibrations at Γ and the Born charges, with the response to a field in r²SCAN", "program": "dft", "known_error": "In our tests of r²SCAN on 200 measured infrared and Raman lines of 41 crystals, half of the frequencies were within 1.6% and nine in ten within 7%, soft ones worst, but no intensity was compared with a measurement."}, "notes": ["By symmetry, the optical modes are 18Ag, seen in Raman spectra alone; and 15Au, seen in infrared spectra alone.", "Only a few kinds of bond are examined in naming a mode's motion, so it may also stretch others.", "The lines are at their harmonic, transverse frequencies. Stability away from Γ wasn't calculated. Intensities are areas, averaged over directions and for a mole of the formula as it's written. A relative one has the largest as 100, and is null where symmetry forbids the line. Only the main shares of the kinetic energy are given.", "The remaining notes are on the crystal's structure and ground state.", "The gap in r²SCAN+rVV10 is typically 20 to 30% too narrow, by our tests."], "caution": "Some of these results are doubtful; see the notes after them.", "structure": {"cell": {"a": 6.354, "b": 6.606, "c": 6.871, "alpha": 86.88, "beta": 89.64, "gamma": 80.6}, "sites": [["Sc", "2i", 0.2081, 0.19, 0.062], ["P", "2i", 0.3057, 0.769, 0.8077], ["Se", "2i", 0.1092, 0.5264, 0.7731], ["Se", "2i", 0.4174, 0.2622, 0.3793], ["S", "2i", 0.0745, 0.0243, 0.7521], ["S", "2i", 0.406, 0.7862, 0.09]], "relaxed_in": "r²SCAN+rVV10", "starting_structure": "a calculated one from the Open Quantum Materials Database"}, "values": {"infrared_active_lines": 15, "strongest_line_cm-1": 448, "its_intensity_km_per_mol": 427, "total_intensity_km_per_mol": 2003, "highest_polar_longitudinal_frequency_cm-1": 551, "lines": [{"frequency_cm-1": 69, "symmetry": "Au", "relative_intensity": 0, "raman_active": false, "kinetic_energy": "Se 80%", "motion": "turns PSe₂S₂ groups"}, {"frequency_cm-1": 76, "symmetry": "Ag", "relative_intensity": null, "raman_active": true, "kinetic_energy": "Se 80%", "motion": "shifts PSe₂S₂ groups"}, {"frequency_cm-1": 85, "symmetry": "Ag", "relative_intensity": null, "raman_active": true, "kinetic_energy": "Se 73%", "motion": "shifts PSe₂S₂ groups"}, {"frequency_cm-1": 96, "symmetry": "Au", "relative_intensity": 4, "raman_active": false, "kinetic_energy": "Se 81%, S 15%", "motion": "turns PSe₂S₂ groups"}, {"frequency_cm-1": 97, "symmetry": "Ag", "relative_intensity": null, "raman_active": true, "kinetic_energy": "Se 66%, Sc 19%", "motion": "turns PSe₂S₂ groups"}, {"frequency_cm-1": 110, "symmetry": "Ag", "relative_intensity": null, "raman_active": true, "kinetic_energy": "Se 80%", "motion": "turns PSe₂S₂ groups"}, {"frequency_cm-1": 112, "symmetry": "Ag", "relative_intensity": null, "raman_active": true, "kinetic_energy": "Se 66%", "motion": "shifts PSe₂S₂ groups"}, {"frequency_cm-1": 124, "symmetry": "Ag", "relative_intensity": null, "raman_active": true, "kinetic_energy": "Se 53%, Sc 23%", "motion": "bends PSe₂S₂ groups"}, {"frequency_cm-1": 146, "symmetry": "Ag", "relative_intensity": null, "raman_active": true, "kinetic_energy": "S 37%, Sc 23%, Se 23%"}, {"frequency_cm-1": 147, "symmetry": "Au", "relative_intensity": 2, "raman_active": false, "kinetic_energy": "Se 52%, S 36%", "motion": "bends PSe₂S₂ groups"}, {"frequency_cm-1": 157, "symmetry": "Au", "relative_intensity": 0, "raman_active": false, "kinetic_energy": "S 44%, Se 39%", "motion": "turns PSe₂S₂ groups"}, {"frequency_cm-1": 166, "symmetry": "Au", "relative_intensity": 11, "raman_active": false, "kinetic_energy": "Se 42%, S 23%, Sc 23%", "motion": "bends PSe₂S₂ groups"}, {"frequency_cm-1": 176, "symmetry": "Ag", "relative_intensity": null, "raman_active": true, "kinetic_energy": "Sc 44%, S 25%, Se 22%"}, {"frequency_cm-1": 177, "symmetry": "Au", "relative_intensity": 14, "raman_active": false, "kinetic_energy": "S 66%, Se 20%", "motion": "bends PSe₂S₂ groups"}, {"frequency_cm-1": 193, "symmetry": "Au", "relative_intensity": 41, "raman_active": false, "kinetic_energy": "Sc 64%, Se 22%", "motion": "stretches Sc–Se"}, {"frequency_cm-1": 195, "symmetry": "Ag", "relative_intensity": null, "raman_active": true, "kinetic_energy": "Sc 56%, S 34%"}, {"frequency_cm-1": 213, "symmetry": "Ag", "relative_intensity": null, "raman_active": true, "kinetic_energy": "S 75%, Se 15%", "motion": "bends PSe₂S₂ groups"}, {"frequency_cm-1": 216, "symmetry": "Au", "relative_intensity": 29, "raman_active": false, "kinetic_energy": "Sc 43%, S 30%, Se 21%", "motion": "stretches Sc–Se"}, {"frequency_cm-1": 225, "symmetry": "Ag", "relative_intensity": null, "raman_active": true, "kinetic_energy": "Sc 40%, Se 32%, S 23%", "motion": "stretches Sc–Se"}, {"frequency_cm-1": 239, "symmetry": "Ag", "relative_intensity": null, "raman_active": true, "kinetic_energy": "S 58%, Se 22%, Sc 19%", "motion": "bends PSe₂S₂ groups"}, {"frequency_cm-1": 239, "symmetry": "Au", "relative_intensity": 47, "raman_active": false, "kinetic_energy": "S 57%, Sc 30%", "motion": "bends PSe₂S₂ groups"}, {"frequency_cm-1": 255, "symmetry": "Ag", "relative_intensity": null, "raman_active": true, "kinetic_energy": "S 80%", "motion": "bends PSe₂S₂ groups"}, {"frequency_cm-1": 259, "symmetry": "Au", "relative_intensity": 66, "raman_active": false, "kinetic_energy": "S 67%, Sc 16%", "motion": "bends PSe₂S₂ groups"}, {"frequency_cm-1": 283, "symmetry": "Ag", "relative_intensity": null, "raman_active": true, "kinetic_energy": "S 68%, Sc 24%", "motion": "bends PSe₂S₂ groups"}, {"frequency_cm-1": 293, "symmetry": "Au", "relative_intensity": 25, "raman_active": false, "kinetic_energy": "Sc 42%, S 40%, Se 15%", "motion": "stretches Sc–S and Sc–Se"}, {"frequency_cm-1": 326, "symmetry": "Ag", "relative_intensity": null, "raman_active": true, "kinetic_energy": "S 53%, Se 28%, P 17%", "motion": "stretches P–Se symmetrically"}, {"frequency_cm-1": 331, "symmetry": "Au", "relative_intensity": 12, "raman_active": false, "kinetic_energy": "S 54%, Se 24%, P 19%", "motion": "stretches P–Se symmetrically"}, {"frequency_cm-1": 448, "symmetry": "Au", "relative_intensity": 100, "raman_active": false, "kinetic_energy": "P 76%", "motion": "stretches P–Se antisymmetrically"}, {"frequency_cm-1": 458, "symmetry": "Ag", "relative_intensity": null, "raman_active": true, "kinetic_energy": "P 75%", "motion": "stretches P–Se antisymmetrically"}, {"frequency_cm-1": 513, "symmetry": "Au", "relative_intensity": 82, "raman_active": false, "kinetic_energy": "P 64%, S 31%", "motion": "stretches P–S symmetrically"}, {"frequency_cm-1": 519, "symmetry": "Ag", "relative_intensity": null, "raman_active": true, "kinetic_energy": "P 63%, S 30%", "motion": "stretches P–S symmetrically"}, {"frequency_cm-1": 539, "symmetry": "Ag", "relative_intensity": null, "raman_active": true, "kinetic_energy": "P 61%, S 36%", "motion": "stretches P–S antisymmetrically"}, {"frequency_cm-1": 541, "symmetry": "Au", "relative_intensity": 35, "raman_active": false, "kinetic_energy": "P 58%, S 40%", "motion": "stretches P–S antisymmetrically"}]}, "ground_state": {"method": "r²SCAN+rVV10", "program": "dft", "energy_above_hull_meV_per_atom": 5, "magnetic_order": "none"}, "notes_on_the_results": {"notes": ["The second strongest line, at 513 cm⁻¹, is 82% as strong as the strongest, so a small error could make them change places.", "The Born charges, as means over directions and each element's atoms, are 3.09 for Sc, 2.44 for P, −1.26 for Se and −1.50 for S. A line's dipole needn't follow from the mean Born charges, since their principal values run from 1.87 to 4.11 for Sc, from 1.06 to 3.84 for P, from −2.20 to −0.33 for Se and from −2.12 to −0.66 for S."]}, "run_times": {"this_property": ["r²SCAN+rVV10 finite-difference Γ-point phonons with their ground state (12 atoms, 60 k-points): 3.8 min on 16 vCPUs (Intel Xeon).", "r²SCAN DFPT permittivity and Born charges with their ground state (12 atoms, 60 k-points, further k-points of its own for the field's response): 41 s on 16 vCPUs (Intel Xeon).", "Together these used 72 vCPU-minutes."]}}